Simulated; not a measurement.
{"formula": "CdICl2", "space_group": "P-1", "property": "effective masses", "method": {"name": "r²SCAN+rVV10 without spin–orbit coupling or phonons, as the bare bands' conductivity masses, averaged over each edge's carriers at 300 K", "program": "The DFT code and BoltzTraP2 26.3.1"}, "notes": ["A carrier's mass is the harmonic mean over directions.", "The distance to the next band is the least at one k-point, among the states within 0.1 eV of the edge.", "Spin–orbit coupling on its heavy atoms can change the masses markedly.", "Values are capped at 50 mₑ. A heavier mass is only rough, and the interpolation's noise can make it far too light.", "Coordinates of k are in the reciprocal axes of the conventional cell."], "caution": "Some of these results are doubtful; see the notes after them.", "structure": {"cell": {"a": 3.978, "b": 6.378, "c": 9.872, "alpha": 98.76, "beta": 94.35, "gamma": 90.06}, "sites": [["Cd", "2i", 0.2479, 0.2501, 0.0006], ["I", "2i", 0.11, 0.8034, 0.5114], ["Cl", "2i", 0.2246, 0.5506, 0.8512], ["Cl", "2i", 0.2803, 0.9471, 0.1474]], "relaxed_in": "r²SCAN+rVV10", "starting_structure": "a calculated one from the Alexandria database"}, "values": {"electron_mass_mₑ": 0.64, "electron_masses_by_direction_mₑ": {"at 3° from b": 0.23, "at 3° from a": 5.0, "normal to the ab plane": 19}, "electron_mass_within_layers_mₑ": 0.43, "electron_density_of_states_mass_mₑ": 2.4, "effective_density_of_conduction_states_at_300_K_per_cm3": 9.6e+19, "conduction_bottom_at": "near k = (−0.06, 0.49, 0.01)", "distance_to_the_next_conduction_band_eV": 2.4, "hole_mass_mₑ": 1.6, "hole_masses_by_direction_mₑ": {"at 15° from [1−10]": 0.84, "at 11° from [110]": 1.6, "normal to the ab plane": "over 50"}, "hole_mass_within_layers_mₑ": 1.1, "hole_density_of_states_mass_mₑ": 2.8, "effective_density_of_valence_states_at_300_K_per_cm3": 1.1e+20, "valence_top_at": "zone-boundary point k = (0, 0.5, −0.5)", "distance_to_the_next_valence_band_eV": 0.59}, "ground_state": {"method": "r²SCAN+rVV10", "program": "dft", "energy_above_hull_meV_per_atom": 61, "magnetic_order": "none"}, "notes_on_the_results": {"notes": ["Holes, whose edge lies at the zone-boundary point k = (0, 0.5, −0.5): 0.84 mₑ at 15° from [1−10], 1.58 at 11° from [110] and 170 normal to the ab plane, with a harmonic mean of 1.64. Within the layers the mass runs from 0.84 mₑ at 15° from [1−10] to 1.58 at 11° from [110], with a harmonic mean of 1.10. Their density-of-states mass, with all bands and valleys, is 2.76 mₑ. At the edge's own wavevector, the next band lies 0.81 eV lower. Among the states within 0.1 eV of the edge, that vertical distance falls to about 0.59 eV.", "HSE06 puts the conduction bottom at zone-boundary point k = (0, 0.5, 0), so the electrons' masses may differ from these.", "The gap of these bands, 0.79 eV, is well under HSE06's with spin–orbit coupling, 1.43, so a light band's mass is probably too light.", "The remaining notes are on the crystal's structure and ground state.", "At its size, the gap in r²SCAN+rVV10 is typically 20 to 40% too narrow, by our tests, and can be under half the real one."], "on_the_method": {"known_error": "These bands' gap is far from HSE06's, which our tests don't cover, and a light band's mass can then be off by a factor of two or more."}}, "run_times": {"this_property": ["r²SCAN+rVV10 single point with band energies, 5 runs (8 atoms, 96 k-points): from 7 s (bands at 121 k-points) to 15 s (bands at 320 k-points) on 16 vCPUs (Intel Xeon), summing to 55 s.", "r²SCAN+rVV10 single point with band energies (8 atoms, 96 k-points, bands at 1 k-point): 20 s on 4 vCPUs (Intel Xeon).", "BoltzTraP2, band interpolation and Boltzmann transport (8 atoms, 2 bands, 632 irreducible k-points): 10 s on 4 vCPUs (AMD EPYC).", "Together these used 17 vCPU-minutes."]}}